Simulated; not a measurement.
{"formula": "GaAl3O6", "space_group": "P-1", "property": "point defect", "of": {"defect": "O vacancy", "site": ["O", "2i", 0.1165, 0.8329, 0.6678]}, "method": {"name": "DD-RSH-CAM supercell at one k-point, with the atoms relaxed from where r²SCAN left them after a search in PBEsol, and corrected for its size, with r²SCAN's changes of energy in a larger supercell of 240 atoms", "program": "VASP 6.6.1, with our DFT code for the band gap and the permittivities, and pydefect 0.10.1 for the correction", "known_error": "Seven anion vacancies' levels were 0.2 eV from measured ones on average; those tests had no larger supercell and no relaxation in the hybrid."}, "notes": ["Only the nearest neighbours are listed, so longer bonds may be left out. An element's sites are numbered in the order in which the structure lists them.", "In our tests on nine oxides of Zn, Cd or main-group metals, DD-RSH-CAM's gap was always wider than the measured one, by 0.7 eV on average. So this gap may be too wide, and levels may lie nearer one edge or both than is given.", "The remaining notes are on the crystal's structure and ground state.", "The gap in r²SCAN is typically 20 to 30% too narrow, by our tests."], "caution": "Some of these results are doubtful; see the notes after them.", "values": {"host_band_gap_eV": 7.81, "stable_charges": [2, 0], "further_charges_may_be_stable": true, "transition_levels": [{"charges": "+2/0", "above_valence_band_eV": 4.39, "below_conduction_band_eV": 3.41}]}, "structure": {"cell": {"a": 5.67, "b": 5.864, "c": 6.13, "alpha": 76.17, "beta": 76.28, "gamma": 89.99}, "sites": [["Ga", "2i", 0.2041, 0.2051, 0.181], ["Al", "2i", 0.2035, 0.7043, 0.1822], ["Al", "2i", 0.3173, 0.0799, 0.6822], ["Al", "2i", 0.3179, 0.579, 0.6813], ["O", "2i", 0.1093, 0.3299, 0.6803], ["O", "2i", 0.1165, 0.8329, 0.6678], ["O", "2i", 0.2577, 0.5078, 0.003], ["O", "2i", 0.2586, 0.9907, 0.0034], ["O", "2i", 0.433, 0.6613, 0.3453], ["O", "2i", 0.4389, 0.1643, 0.3518]], "relaxed_in": "r²SCAN", "starting_structure": "an ordered model of a disordered alloy, made by putting other elements into a structure from the Materials Project or the Crystallography Open Database and relaxing it with the learned potential PET-OMat"}, "ground_state": {"method": "r²SCAN", "program": "our DFT code", "energy_above_hull_meV_per_atom": 12, "magnetic_order": "none"}, "notes_on_the_results": {"notes": ["Charges from +2 to 0 were calculated, in a supercell of 120 atoms whose images lie 10.2 Å apart. There, at one mean-value k-point, away from Γ, VASP relaxed 23 defect structures with PBEsol, and then, with r²SCAN, the best at each charge that the defect held. A relaxation stops, often at its first step in the second functional, once it is predicted to gain under 4 meV more in the first or 8 meV in the second, and that gain is counted. One that runs out of steps may have up to 50 meV left. The size correction (after Kumagai and Oba) uses a static permittivity of 8.2 to 9.6 by axis. Each of three sites of O had its own search through the charges. The numbers here are for the site O2, on which the defect costs least in r²SCAN, to within 0.1 eV, in mid-gap. Of the six sites that O has, only three were calculated.", "VASP then relaxed the perfect cell and three of the defect's structures in DD-RSH-CAM, on the same lattice. The perfect cell's atoms moved by up to 0.04 Å, which gained 0.17 eV, and the defect's structures were given the same moves beforehand. The valence-band top is the perfect cell's highest level, moved by r²SCAN's step from its k-point to the true top. The gap of 7.81 eV is DD-RSH-CAM's by our DFT code on r²SCAN's structure, plus the 0.06 eV by which relaxing widened it at the cell's k-point. DD-RSH-CAM's share of exact exchange falls from 100% at short range to 32% at long range, which is the inverse of the crystal's electronic permittivity, and is half way between at 0.3 Å.", "With r²SCAN, VASP also relaxed the states that are stable or nearly so in a larger supercell, of 240 atoms whose images lie 14.1 Å apart, and corrected them likewise. That changed their energies by +0.01 eV at +2, +0.03 eV at +1 and +0.04 eV at 0. DD-RSH-CAM wasn't run in that cell, and its energies at those charges are given the same changes.", "As the Fermi level rises through the gap, the defect's charge goes from +2 to 0. (+2/0) lies 4.39 eV above the valence-band top and 3.41 eV below the conduction-band bottom. It takes more than one electron at once (negative U), and there the charge +1 lies 0.12 eV higher. No negative state was found to be stable in the gap.", "Counting from the valence-band top, the study from r²SCAN's energies, in HSE06's gap of 5.8 eV, has (+2/0) at 2.79 eV. That puts (+2/0) 2.98 eV below HSE06's conduction-band bottom.", "At a charge of +2, one Ga atom nearby moves 1.1 Å away from the site, and then has 3 O at 1.79 Å. At a charge of 0, its nearest Ga (at first 1.81 Å away) moves about 0.35 Å inwards, and its 2 nearest Al (at first 1.87 Å away) move about 0.1 Å outwards.", "The defect's own relaxation in DD-RSH-CAM gained 0.04 eV at +2, 0.04 eV at +1 and 0.03 eV at 0.", "The following capture's numbers are only for information, and aren't settled, since one of its two states isn't counted as stable. At a charge of 0 the defect can capture a hole from the valence-band top, which frees 4.27 eV. The atoms then move, by 3.1 amu^½ Å in mass-weighted distance, and give 1.64 eV to phonons, so the emission peaks at 2.64 eV. Of that relaxation, 0.41 eV is the correction for the cell's size, mostly for the ions' polarisation beyond it. The motion and its forces are only those within the cell. By the forces that set off that motion, the phonons' mean energy is 65 meV, and so the Huang–Rhys factor is 25. That makes the band 0.77 eV wide at half its height in the cold, and 0.83 eV at 300 K. The two states' parabolas cross 1.1 eV up, which is the classical barrier to capture without light. Any error in DD-RSH-CAM's gap passes into these energies. This capture is at the level (+1/0), 4.27 eV above the valence-band top and 3.53 eV below the conduction-band bottom. That isn't among the levels above, since the state at a charge of +1 misses being stable by 0.12 eV where it comes nearest. In that state, with one unpaired electron and 49% of the atoms' spin on one Ga, its nearest Ga (at first 1.81 Å away) moves by under 0.05 Å on average, and its 2 nearest Al (at first 1.87 Å away) move about 0.25 Å outwards.", "No run was made at a negative charge, since the search stops where PBEsol shows no level of the defect's own for more electrons, so such a state isn't ruled out.", "The levels on the other sites are only for information, and are from r²SCAN's energies in the first supercell, counted from HSE06's valence-band top. On O6 it costs 0.39 eV more in mid-gap, and has (+2/0) at 2.86 eV. On O3 it costs 0.01 eV less in mid-gap, and has (+2/0) at 2.39 eV. Another site is within 0.1 eV of the cheapest somewhere in the gap, and its donor and deepest levels may differ from the reported site's by over 0.25 eV, so the real crystal may have both sites' levels."]}, "run_times": {"this_property": ["Our DFT code, r²SCAN DFPT permittivity and Born charges with their ground state (20 atoms, 48 k-points, further k-points of its own for the field's response): 11 s on 16 vCPUs (AMD EPYC).", "Our DFT code, RPA@r²SCAN dielectric matrix at one q-point with its ground state (20 atoms, 4 k-points, 801 empty bands, 150 eV screening cutoff): 9 s on 16 vCPUs (AMD EPYC).", "Our DFT code, DD-RSH-CAM single point (20 atoms, 36 k-points): 37 s on 16 vCPUs (AMD EPYC).", "Our DFT code, DD-RSH-CAM's screened stand-in single point with band energies (20 atoms, 36 k-points, bands at 6 k-points): 1.8 min on 16 vCPUs (Intel Xeon).", "Our DFT code, r²SCAN single point (20 atoms, 48 k-points): 9 s on 4 vCPUs (Intel Xeon 6975P-C).", "Our DFT code, HSE06 single point with band energies (20 atoms, 36 k-points, bands at 6 k-points): 82 s on 16 vCPUs (AMD EPYC).", "Our DFT code, r²SCAN single point with band energies (20 atoms, 100 k-points, bands at 4 k-points): 10 s on 4 vCPUs (AMD EPYC 9R45).", "Our DFT code, r²SCAN DFPT Γ-point phonons, permittivity and Born charges with their ground state (20 atoms, 48 k-points, further k-points of its own for the field's response): 4 s on one H100 GPU.", "pydefect, finite-size charge corrections, 24 runs: 2 to 3 s each on 4 vCPUs, summing to 58 s.", "Its runs, timed or not, include those on the perfect crystal, and the semilocal search for the defect's structures."]}}